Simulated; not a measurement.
{"formula": "Ba5In2Sn", "space_group": "I4/mcm", "property": "electric field gradients and quadrupole couplings", "method": {"name": "r²SCAN", "program": "dft", "known_error": "In our tests on 74 crystals, none a known magnet or with a U, 83 quadrupole couplings lay typically 10% from the measured ones, but small ones can be far off, and in four salts with nearly degenerate d orbitals Fe's Mössbauer splittings were mostly 1.6 to 3 times too large."}, "notes": ["The gradients are for atoms at rest. Vzz is the tensor's principal value of largest size. A coupling is the size of eQVzz/h, for the isotope's tabulated quadrupole moment Q (Stone, IAEA, INDC(NDS)-0833, 2021). A site's number counts its element's sites in the structure's order.", "Spin–orbit coupling is left out, which can move the gradients at and beside In and Sn. In our tests it moved some heavy elements' by next to nothing, and Bi's in Bi₂Se₃ by over half.", "The gradients are those of the magnetic state, whose order, uneven filling of the orbitals or slight distortion can give a site a gradient or an asymmetry that the structure's symmetry forbids. Where it makes a site's atoms differ, the largest is given. An NQR line leaves out the hyperfine field of that order, which would split it."], "caution": "Some of these results are doubtful; see the notes after them.", "values": {"sites": {"Ba1": {"Vzz_1e21_V_per_m2": 6.04, "asymmetry": 0.0, "isotope": "137Ba", "quadrupole_coupling_size_MHz": 34.5, "highest_NQR_line_MHz": 17.2}, "Ba2": {"Vzz_1e21_V_per_m2": 4.22, "asymmetry": 0.21, "isotope": "137Ba", "quadrupole_coupling_size_MHz": 24.1, "highest_NQR_line_MHz": 12.1}, "In": {"Vzz_1e21_V_per_m2": -6.95, "asymmetry": 0.16, "Vzz_axis": "at right angles to c (towards a neighbouring In)", "isotope": "115In", "quadrupole_coupling_size_MHz": 130, "highest_NQR_line_MHz": 21.6}, "Sn": {"Vzz_1e21_V_per_m2": 2.29, "asymmetry": 0.0}}}, "structure": {"cell": {"a": 9.097, "c": 17.266}, "sites": [["Ba", "4c", 0, 0, 0], ["Ba", "16l", 0.1821, 0.6821, 0.1459], ["In", "8h", 0.3902, 0.8902, 0], ["Sn", "4a", 0, 0, 0.25]], "relaxed_in": "r²SCAN", "starting_structure": "a calculated one from the Alexandria database"}, "ground_state": {"method": "r²SCAN", "program": "dft", "energy_above_hull_meV_per_atom": 29, "magnetic_order": "ferromagnetic", "kind_of_order_is_decided_in_this_method": false}, "notes_on_the_results": {"notes": ["By Löwdin's projections, In's p orbital along the axis of Vzz holds 0.80 electrons, and the two across it 0.78 each on average. These counts move charge from anions to cations, so they compare only between sites with like neighbours, and to about 0.03 electron. In our tests an imbalance of under 0.2 electron followed the gradient poorly.", "At Ba1, Ba2 and Sn, a coarser mesh of k-points may change the gradient by up to a quarter, or by 0.04 × 10²¹ V/m² where it is small.", "The remaining notes are on the crystal's structure and ground state.", "The magnetic order is undecided, since the lowest states are too close to rank with confidence. DFT often gives a metal weak moments that the real one lacks, so this one's may not be real."]}, "run_times": {"this_property": ["r²SCAN single point with electric field gradients, 2 runs (16 atoms, spin-polarised): 54 s (147 k-points) and 64 s (245 k-points) on 16 vCPUs (AMD EPYC).", "r²SCAN single point (16 atoms, 147 k-points, spin-polarised): 64 s on 16 vCPUs (AMD EPYC).", "Together these used 49 vCPU-minutes."]}}